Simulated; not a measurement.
{"formula": "BaGaGe", "space_group": "P6_3/mmc", "property": "electric field gradients and quadrupole couplings", "method": {"name": "r²SCAN", "program": "dft", "known_error": "In our tests on 74 crystals, 83 quadrupole couplings of various elements lay typically 10% from the measured ones, and within 25% four times in five, though small ones can be far off."}, "notes": ["The gradients are for atoms at rest. Vzz is the tensor's principal value of largest size. A coupling is the size of eQVzz/h, for the isotope's tabulated quadrupole moment Q (Stone, IAEA, INDC(NDS)-0833, 2021). A site's number counts its element's sites in the structure's order."], "caution": "Some of these results are doubtful; see the notes after them.", "structure": {"cell": {"a": 4.33, "c": 20.593}, "sites": [["Ba", "2a", 0, 0, 0], ["Ba", "2b", 0, 0, 0.25], ["Ga", "4f", "1/3", "2/3", 0.1351], ["Ge", "4f", "1/3", "2/3", 0.6165]], "relaxed_in": "r²SCAN", "starting_structure": "a calculated one from the Materials Project"}, "values": {"sites": {"Ba1": {"Vzz_1e21_V_per_m2": -0.83, "asymmetry": 0.0, "isotope": "137Ba", "quadrupole_coupling_size_MHz": 4.72, "highest_NQR_line_MHz": 2.36}, "Ba2": {"Vzz_1e21_V_per_m2": 0.97, "asymmetry": 0.0, "isotope": "137Ba", "quadrupole_coupling_size_MHz": 5.53, "highest_NQR_line_MHz": 2.76}, "Ga": {"Vzz_1e21_V_per_m2": -0.36, "asymmetry": 0.0, "Vzz_axis": "along c", "isotope": "69Ga", "quadrupole_coupling_size_MHz": 1.5, "highest_NQR_line_MHz": 0.752}, "Ge": {"Vzz_1e21_V_per_m2": -4.6, "asymmetry": 0.0, "isotope": "73Ge", "quadrupole_coupling_size_MHz": 21.8, "highest_NQR_line_MHz": 3.63}}}, "ground_state": {"method": "r²SCAN", "program": "dft", "energy_above_hull_meV_per_atom": 0, "magnetic_order": "none"}, "notes_on_the_results": {"notes": ["At Ga, a coarser mesh of k-points changes the gradient by 18%.", "By Löwdin's projections, Ga's p orbital along the axis of Vzz holds 0.80 electrons, and the two across it 0.68 each on average. These counts move charge from anions to cations, so they compare only between sites with like neighbours, and to about 0.03 electron. In our tests an imbalance of under 0.2 electron followed the gradient poorly.", "At Ba1, Ba2 and Ge, a coarser mesh of k-points may change the gradient by up to a quarter, or by 0.04 × 10²¹ V/m² where it is small.", "The remaining notes are on the crystal's structure and ground state.", "An estimate puts this formula's other structure higher. It rests on a stored DFT result in the DFT code's r²SCAN+rVV10, shifted by a fit to the scale of the DFT code's r²SCAN. Only the shift depends on a structure that a learned potential relaxed."]}, "run_times": {"this_property": ["r²SCAN single point with electric field gradients (12 atoms, 900 k-points): 14 s on 16 vCPUs (AMD EPYC).", "r²SCAN single point with electric field gradients (12 atoms, 432 k-points): 21 s on 4 vCPUs (AMD EPYC).", "r²SCAN single point (12 atoms, 432 k-points): 28 s on 4 vCPUs (AMD EPYC).", "Together these used 7.0 vCPU-minutes."]}}